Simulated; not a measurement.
{"material": "amorphous Nb₀.₇Er₀.₃O₂.₂ on 4H-SiC", "family": "amorphous insulators on GaN and silicon carbide", "design": {"channel": "4H-SiC", "host": "Nb", "guest": "Er", "share": 0.3, "nitrogen": 0}, "what": "one periodic stack of amorphous Nb₀.₇Er₀.₃O₂.₂ and 4H-SiC(0001), with two interfaces", "formula": "Er9Nb21C120H24O78Si120", "method": "Quenched from the melt with the learned potential PET-MAD, and partly relaxed in r²SCAN (our DFT code) with the channel's inner planes held. The barriers use this stack's line-up, HSE06 edges for the channel, and dielectric-dependent PBE0 edges for the vibrating glass. The channel is two mirrored halves, whose backs are capped with hydrogen and face each other across a gap.", "check_against_measurements": {"summary": "Barriers for holes were compared with 18 photoemission values from three groups, mostly of simple oxides on GaN. A change of insulator within one group's values was 0.63 eV off, against 1.03 eV for predicting no change, but among the metal oxides alone it was hardly better than predicting no change. Barriers for electrons failed the same check (1.6 eV off, no better than no change), and oxynitrides, the interface's own dipole and the other properties are unchecked.", "properties": {"barrier for holes": {"bar": "missed, with an error in a change of 0.63 eV, where 0.5 was allowed and predicting no change gives 1.03", "least_change_taken_as_resolved": "0.65 eV"}}, "failed": {"barrier for electrons": "an error in a change of 1.63 eV, against a bar of 0.50 and 1.60 for predicting no change"}}, "known_limit": "Against 12 measured cases on GaN and SiC, ten of this method's conduction edges were within about 0.8 eV, as often high as low. MgO's was about 3 eV too low, and that of an oxide of Al and Ti 1.5 eV too high. So a change in the barrier for electrons between insulators was no better than predicting none. Where our DFT code holds a lanthanide's 4f shell in the core, it uses pslibrary's PAW files with an added f projector. That projector was set by agreement with VASP, so a repeat in VASP isn't wholly independent.", "caveats": ["The learned potential treated Er as Y. DFT has Er with its 4f shell in the core, so the edges leave out any 4f levels.", "By our own rule, a cell is partly crystallised if its cations' strongest Bragg peak is over half a perfect crystal's. Glassy ones have 0.15 to 0.4 of it, and some lie between.", "The hybrid's gaps of these glasses can miss those of real films by about 2 eV either way. Silica's is 9.9 eV against a measured 8.9 (Afanas'ev and Stesmans, 2000), and MgO's barriers on GaN are 2.3 eV for holes and 0.1 for electrons, against a measured 1.2 and 2.8 (Supardan and colleagues, 2019)."], "quench_ps": 13.8, "partly_crystallised": false, "strongest_bragg_peak_of_the_cations": 0.268, "barriers_ev": {"electrons": -0.52, "holes": 2.568}, "r2scan_gap_at_one_k_point_ev": 1.789, "largest_force_left_ev_angstrom": 0.75, "structure_from_learned_potential": {"lattice_angstrom": [[9.228, 5.328, 0.0], [-9.228, 5.328, 0.0], [0.0, 0.0, 46.816]], "sites_fractional": [["Si", 0.0021, 0.5059, 0.585], ["Si", 0.1702, 0.8351, 0.5849], ["Si", 0.0008, 0.0068, 0.5856], ["Si", 0.1697, 0.335, 0.5854], ["Si", 0.3352, 0.6712, 0.5843], ["Si", 0.3313, 0.1683, 0.5852], ["Si", 0.5044, 0.5073, 0.586], ["Si", 0.6705, 0.8395, 0.5848], ["Si", 0.5051, 0.0066, 0.5851], ["Si", 0.6706, 0.3368, 0.5858], ["Si", 0.8329, 0.6721, 0.586], ["Si", 0.8336, 0.1714, 0.5851], ["C", 0.1682, 0.6688, 0.5708], ["C", 0.3355, 0.0036, 0.5717], ["C", 0.1672, 0.169, 0.5711], ["C", 0.3358, 0.5034, 0.5724], ["C", 0.5025, 0.8372, 0.572], ["C", 0.5015, 0.3368, 0.5733], ["C", 0.6686, 0.6718, 0.5714], ["C", 0.8351, 0.0054, 0.5715], ["C", 0.6696, 0.172, 0.5711], ["C", 0.8351, 0.5055, 0.5724], ["C", 0.0019, 0.8379, 0.5731], ["C", 0.0024, 0.3379, 0.5727], ["Si", 0.1667, 0.6668, 0.5312], ["Si", 0.3336, 0.0007, 0.5317], ["Si", 0.1665, 0.1667, 0.5314], ["Si", 0.3338, 0.5004, 0.5318], ["Si", 0.5004, 0.8339, 0.5317], ["Si", 0.5002, 0.3339, 0.5322], ["Si", 0.6669, 0.6674, 0.5316], ["Si", 0.8336, 0.0009, 0.5315], ["Si", 0.6671, 0.1676, 0.5314], ["Si", 0.8335, 0.501, 0.5319], ["Si", 0.0001, 0.8342, 0.5322], ["Si", 0.0003, 0.334, 0.5319], ["C", 0.1667, 0.5, 0.5183], ["C", 0.3333, 0.8333, 0.5183], ["C", 0.1667, 1.0, 0.5183], ["C", 0.3333, 0.3333, 0.5183], ["C", 0.5, 0.6667, 0.5183], ["C", 0.5, 0.1667, 0.5183], ["C", 0.6667, 0.5, 0.5183], ["C", 0.8333, 0.8333, 0.5183], ["C", 0.6667, 1.0, 0.5183], ["C", 0.8333, 0.3333, 0.5183], ["C", 0.0, 0.6667, 0.5183], ["C", 0.0, 0.1667, 0.5183], ["Si", 0.1667, 0.5, 0.4778], ["Si", 0.3333, 0.8333, 0.4778], ["Si", 0.1667, 1.0, 0.4778], ["Si", 0.3333, 0.3333, 0.4778], ["Si", 0.5, 0.6667, 0.4778], ["Si", 0.5, 0.1667, 0.4778], ["Si", 0.6667, 0.5, 0.4778], ["Si", 0.8333, 0.8333, 0.4778], ["Si", 0.6667, 1.0, 0.4778], ["Si", 0.8333, 0.3333, 0.4778], ["Si", 0.0, 0.6667, 0.4778], ["Si", 0.0, 0.1667, 0.4778], ["C", 0.1667, 0.6667, 0.4643], ["C", 0.3333, 0.0, 0.4643], ["C", 0.1667, 0.1667, 0.4643], ["C", 0.3333, 0.5, 0.4643], ["C", 0.5, 0.8333, 0.4643], ["C", 0.5, 0.3333, 0.4643], ["C", 0.6667, 0.6667, 0.4643], ["C", 0.8333, 0.0, 0.4643], ["C", 0.6667, 0.1667, 0.4643], ["C", 0.8333, 0.5, 0.4643], ["C", 0.0, 0.8333, 0.4643], ["C", 0.0, 0.3333, 0.4643], ["Si", 0.1667, 0.6667, 0.424], ["Si", 0.3333, 0.0, 0.424], ["Si", 0.1667, 0.1667, 0.424], ["Si", 0.3333, 0.5, 0.424], ["Si", 0.5, 0.8333, 0.424], ["Si", 0.5, 0.3333, 0.424], ["Si", 0.6667, 0.6667, 0.424], ["Si", 0.8333, 0.0, 0.424], ["Si", 0.6667, 0.1667, 0.424], ["Si", 0.8333, 0.5, 0.424], ["Si", 0.0, 0.8333, 0.424], ["Si", 0.0, 0.3333, 0.424], ["C", 1.0, 0.5, 0.4107], ["C", 0.1667, 0.8333, 0.4107], ["C", 0.0, 0.0, 0.4107], ["C", 0.1667, 0.3333, 0.4107], ["C", 0.3333, 0.6667, 0.4107], ["C", 0.3333, 0.1667, 0.4107], ["C", 0.5, 0.5, 0.4107], ["C", 0.6667, 0.8333, 0.4107], ["C", 0.5, 1.0, 0.4107], ["C", 0.6667, 0.3333, 0.4107], ["C", 0.8333, 0.6667, 0.4107], ["C", 0.8333, 0.1667, 0.4107], ["Si", 1.0, 0.5, 0.3702], ["Si", 0.1667, 0.8333, 0.3702], ["Si", 0.0, 0.0, 0.3702], ["Si", 0.1667, 0.3333, 0.3702], ["Si", 0.3333, 0.6667, 0.3702], ["Si", 0.3333, 0.1667, 0.3702], ["Si", 0.5, 0.5, 0.3702], ["Si", 0.6667, 0.8333, 0.3702], ["Si", 0.5, 1.0, 0.3702], ["Si", 0.6667, 0.3333, 0.3702], ["Si", 0.8333, 0.6667, 0.3702], ["Si", 0.8333, 0.1667, 0.3702], ["C", 0.1667, 0.6667, 0.3568], ["C", 0.3333, 0.0, 0.3568], ["C", 0.1667, 0.1667, 0.3568], ["C", 0.3333, 0.5, 0.3568], ["C", 0.5, 0.8333, 0.3568], ["C", 0.5, 0.3333, 0.3568], ["C", 0.6667, 0.6667, 0.3568], ["C", 0.8333, 0.0, 0.3568], ["C", 0.6667, 0.1667, 0.3568], ["C", 0.8333, 0.5, 0.3568], ["C", 0.0, 0.8333, 0.3568], ["C", 0.0, 0.3333, 0.3568], ["H", 0.1667, 0.6667, 0.3339], ["H", 0.3333, 0.0, 0.3339], ["H", 0.1667, 0.1667, 0.3339], ["H", 0.3333, 0.5, 0.3339], ["H", 0.5, 0.8333, 0.3339], ["H", 0.5, 0.3333, 0.3339], ["H", 0.6667, 0.6667, 0.3339], ["H", 0.8333, 0.0, 0.3339], ["H", 0.6667, 0.1667, 0.3339], ["H", 0.8333, 0.5, 0.3339], ["H", 0.0, 0.8333, 0.3339], ["H", 0.0, 0.3333, 0.3339], ["Si", 0.9998, 0.5063, 0.001], ["Si", 0.1647, 0.8358, 0.0013], ["Si", 0.9993, 0.0049, 0.0005], ["Si", 0.1653, 0.3363, 0.0005], ["Si", 0.3321, 0.6724, 0.9991], ["Si", 0.3279, 0.1671, 0.9981], ["Si", 0.4973, 0.5029, 0.9976], ["Si", 0.6665, 0.8344, 0.9983], ["Si", 0.4992, 0.0016, 0.0005], ["Si", 0.6698, 0.3349, 0.9984], ["Si", 0.8334, 0.6672, 0.9997], ["Si", 0.8309, 0.166, 0.9994], ["C", 0.1666, 0.6701, 0.0141], ["C", 0.3326, 0.0034, 0.013], ["C", 0.1659, 0.1698, 0.0136], ["C", 0.3328, 0.5042, 0.0127], ["C", 0.5002, 0.8353, 0.0129], ["C", 0.4992, 0.3345, 0.0111], ["C", 0.6648, 0.6666, 0.0124], ["C", 0.8316, 0.0008, 0.0134], ["C", 0.6654, 0.1679, 0.0132], ["C", 0.8318, 0.5009, 0.0137], ["C", 0.9985, 0.8367, 0.0137], ["C", 0.9982, 0.3362, 0.0131], ["Si", 0.1669, 0.6671, 0.054], ["Si", 0.3334, 0.0011, 0.0536], ["Si", 0.1668, 0.1672, 0.0537], ["Si", 0.3337, 0.501, 0.0533], ["Si", 0.5003, 0.8334, 0.0534], ["Si", 0.5, 0.3337, 0.0525], ["Si", 0.666, 0.6663, 0.053], ["Si", 0.8328, 0.9998, 0.0535], ["Si", 0.6665, 0.167, 0.0535], ["Si", 0.8326, 0.4998, 0.0537], ["Si", 0.9994, 0.8339, 0.0538], ["Si", 0.9996, 0.3337, 0.0536], ["C", 0.1667, 0.5, 0.0671], ["C", 0.3333, 0.8333, 0.0671], ["C", 0.1667, 1.0, 0.0671], ["C", 0.3333, 0.3333, 0.0671], ["C", 0.5, 0.6667, 0.0671], ["C", 0.5, 0.1667, 0.0671], ["C", 0.6667, 0.5, 0.0671], ["C", 0.8333, 0.8333, 0.0671], ["C", 0.6667, 1.0, 0.0671], ["C", 0.8333, 0.3333, 0.0671], ["C", 0.0, 0.6667, 0.0671], ["C", 0.0, 0.1667, 0.0671], ["Si", 0.1667, 0.5, 0.1076], ["Si", 0.3333, 0.8333, 0.1076], ["Si", 0.1667, 1.0, 0.1076], ["Si", 0.3333, 0.3333, 0.1076], ["Si", 0.5, 0.6667, 0.1076], ["Si", 0.5, 0.1667, 0.1076], ["Si", 0.6667, 0.5, 0.1076], ["Si", 0.8333, 0.8333, 0.1076], ["Si", 0.6667, 1.0, 0.1076], ["Si", 0.8333, 0.3333, 0.1076], ["Si", 0.0, 0.6667, 0.1076], ["Si", 0.0, 0.1667, 0.1076], ["C", 0.1667, 0.6667, 0.121], ["C", 0.3333, 0.0, 0.121], ["C", 0.1667, 0.1667, 0.121], ["C", 0.3333, 0.5, 0.121], ["C", 0.5, 0.8333, 0.121], ["C", 0.5, 0.3333, 0.121], ["C", 0.6667, 0.6667, 0.121], ["C", 0.8333, 0.0, 0.121], ["C", 0.6667, 0.1667, 0.121], ["C", 0.8333, 0.5, 0.121], ["C", 0.0, 0.8333, 0.121], ["C", 0.0, 0.3333, 0.121], ["Si", 0.1667, 0.6667, 0.1614], ["Si", 0.3333, 0.0, 0.1614], ["Si", 0.1667, 0.1667, 0.1614], ["Si", 0.3333, 0.5, 0.1614], ["Si", 0.5, 0.8333, 0.1614], ["Si", 0.5, 0.3333, 0.1614], ["Si", 0.6667, 0.6667, 0.1614], ["Si", 0.8333, 0.0, 0.1614], ["Si", 0.6667, 0.1667, 0.1614], ["Si", 0.8333, 0.5, 0.1614], ["Si", 0.0, 0.8333, 0.1614], ["Si", 0.0, 0.3333, 0.1614], ["C", 1.0, 0.5, 0.1747], ["C", 0.1667, 0.8333, 0.1747], ["C", 0.0, 0.0, 0.1747], ["C", 0.1667, 0.3333, 0.1747], ["C", 0.3333, 0.6667, 0.1747], ["C", 0.3333, 0.1667, 0.1747], ["C", 0.5, 0.5, 0.1747], ["C", 0.6667, 0.8333, 0.1747], ["C", 0.5, 1.0, 0.1747], ["C", 0.6667, 0.3333, 0.1747], ["C", 0.8333, 0.6667, 0.1747], ["C", 0.8333, 0.1667, 0.1747], ["Si", 1.0, 0.5, 0.2151], ["Si", 0.1667, 0.8333, 0.2151], ["Si", 0.0, 0.0, 0.2151], ["Si", 0.1667, 0.3333, 0.2151], ["Si", 0.3333, 0.6667, 0.2151], ["Si", 0.3333, 0.1667, 0.2151], ["Si", 0.5, 0.5, 0.2151], ["Si", 0.6667, 0.8333, 0.2151], ["Si", 0.5, 1.0, 0.2151], ["Si", 0.6667, 0.3333, 0.2151], ["Si", 0.8333, 0.6667, 0.2151], ["Si", 0.8333, 0.1667, 0.2151], ["C", 0.1667, 0.6667, 0.2286], ["C", 0.3333, 0.0, 0.2286], ["C", 0.1667, 0.1667, 0.2286], ["C", 0.3333, 0.5, 0.2286], ["C", 0.5, 0.8333, 0.2286], ["C", 0.5, 0.3333, 0.2286], ["C", 0.6667, 0.6667, 0.2286], ["C", 0.8333, 0.0, 0.2286], ["C", 0.6667, 0.1667, 0.2286], ["C", 0.8333, 0.5, 0.2286], ["C", 0.0, 0.8333, 0.2286], ["C", 0.0, 0.3333, 0.2286], ["H", 0.1667, 0.6667, 0.2515], ["H", 0.3333, 0.0, 0.2515], ["H", 0.1667, 0.1667, 0.2515], ["H", 0.3333, 0.5, 0.2515], ["H", 0.5, 0.8333, 0.2515], ["H", 0.5, 0.3333, 0.2515], ["H", 0.6667, 0.6667, 0.2515], ["H", 0.8333, 0.0, 0.2515], ["H", 0.6667, 0.1667, 0.2515], ["H", 0.8333, 0.5, 0.2515], ["H", 0.0, 0.8333, 0.2515], ["H", 0.0, 0.3333, 0.2515], ["Nb", 0.3487, 0.5144, 0.6906], ["O", 0.8159, 0.676, 0.6209], ["O", 0.2537, 0.5677, 0.7211], ["O", 0.1819, 0.8238, 0.6193], ["O", 0.2598, 0.8473, 0.9153], ["Nb", 0.1739, 0.1859, 0.6492], ["O", 0.3238, 0.6776, 0.9642], ["O", 0.1578, 0.8301, 0.9665], ["O", 0.6352, 0.4711, 0.9015], ["Nb", 0.1749, 0.1685, 0.7593], ["O", 0.5115, 0.1361, 0.9123], ["O", 0.3904, 0.9551, 0.7239], ["O", 0.0507, 0.4832, 0.7735], ["O", 0.8174, 0.8968, 0.8378], ["Nb", 0.8254, 0.9094, 0.7333], ["O", 0.757, 0.8103, 0.8928], ["O", 0.3442, 0.7755, 0.7686], ["O", 0.0628, 0.6791, 0.7288], ["O", 0.5321, 0.6857, 0.8529], ["O", 0.1902, 0.0302, 0.786], ["O", 0.2274, 0.36, 0.7629], ["O", 0.6954, 0.5611, 0.6752], ["O", 0.3108, 0.1562, 0.6202], ["Nb", 0.7117, 0.2533, 0.6551], ["O", 0.8278, 0.1681, 0.8178], ["O", 0.8283, 0.1674, 0.9651], ["O", 0.5403, 0.4242, 0.8449], ["O", 0.0127, 0.5214, 0.6204], ["Nb", 0.1764, 0.6233, 0.7498], ["Er", 0.8853, 0.3356, 0.9361], ["Nb", 0.4468, 0.5282, 0.8267], ["Nb", 0.4501, 0.9593, 0.9265], ["O", 0.4931, 0.9968, 0.9651], ["Nb", 0.509, 0.4516, 0.7574], ["O", 0.7065, 0.2837, 0.8402], ["Nb", 0.6074, 0.0983, 0.8158], ["O", 0.6873, 0.483, 0.7464], ["O", 0.1779, 0.3216, 0.6198], ["Er", 0.1632, 0.9076, 0.7082], ["O", 0.8164, 0.3605, 0.8899], ["Er", 0.8368, 0.826, 0.9386], ["O", 0.5152, 0.0192, 0.6192], ["Er", 0.8279, 0.5579, 0.7102], ["O", 0.9639, 0.7153, 0.9124], ["O", 0.0007, 0.1493, 0.6672], ["Er", 0.5041, 0.3272, 0.937], ["O", 0.718, 0.0802, 0.6692], ["Er", 0.0969, 0.3578, 0.8055], ["O", 0.6421, 0.9095, 0.7311], ["Nb", 0.6443, 0.8686, 0.8726], ["Nb", 0.8563, 0.2574, 0.8616], ["O", 0.2965, 0.5535, 0.8173], ["O", 0.0153, 0.1258, 0.7917], ["O", 0.216, 0.1133, 0.7257], ["O", 0.044, 0.0011, 0.9101], ["Er", 0.9613, 0.8448, 0.8725], ["Nb", 0.2692, 0.1216, 0.8206], ["O", 0.6819, 0.3356, 0.9632], ["Nb", 0.1222, 0.1656, 0.9331], ["O", 0.8007, 0.0768, 0.8768], ["O", 0.8252, 0.1688, 0.6201], ["Er", 0.2951, 0.5093, 0.9356], ["Nb", 0.1744, 0.6418, 0.6445], ["O", 0.4038, 0.2632, 0.7674], ["O", 0.0193, 0.2449, 0.9181], ["O", 0.1637, 0.3348, 0.9653], ["O", 0.2824, 0.3072, 0.8219], ["O", 0.312, 0.1642, 0.963], ["O", 0.5611, 0.1093, 0.7743], ["O", 0.2151, 0.7878, 0.672], ["O", 0.1172, 0.5486, 0.9182], ["O", 0.143, 0.0022, 0.8469], ["O", 0.8329, 0.3994, 0.6794], ["O", 0.3004, 0.3111, 0.9171], ["O", 0.8447, 0.6207, 0.8552], ["O", 0.0023, 0.016, 0.9651], ["O", 0.4378, 0.1123, 0.8242], ["O", 0.5228, 0.5297, 0.6206], ["O", 0.8465, 0.6705, 0.9652], ["O", 0.9705, 0.0919, 0.7361], ["O", 0.1822, 0.0333, 0.6685], ["Nb", 0.8239, 0.9821, 0.8037], ["O", 0.1856, 0.5105, 0.6682], ["O", 0.818, 0.8587, 0.7715], ["Nb", 0.0893, 0.6927, 0.9357], ["O", 0.5349, 0.1906, 0.6694], ["O", 0.0417, 0.3655, 0.8509], ["O", 0.7807, 0.85, 0.6689], ["O", 0.6863, 0.8495, 0.6199], ["Er", 0.3521, 0.0032, 0.6476], ["Nb", 0.8243, 0.0182, 0.6485], ["O", 0.4828, 0.498, 0.9623], ["O", 0.9059, 0.8058, 0.7157], ["O", 0.0002, 0.5221, 0.9658], ["Nb", 0.5021, 0.9435, 0.7517], ["O", 0.4623, 0.5047, 0.7224], ["O", 0.6879, 0.339, 0.6203], ["O", 0.9963, 0.0261, 0.6205], ["O", 0.6741, 0.8337, 0.9639], ["O", 0.3269, 0.674, 0.6197], ["O", 0.4916, 0.6533, 0.6698], ["Nb", 0.6695, 0.6627, 0.6478], ["O", 0.5403, 0.5704, 0.7908], ["Nb", 0.6986, 0.4481, 0.8672], ["O", 0.5303, 0.8644, 0.9038], ["O", 0.5679, 0.9628, 0.8439], ["O", 0.3056, 0.3376, 0.6738], ["O", 0.6379, 0.9439, 0.7918]]}, "structure_after_r2scan": {"lattice_angstrom": [[9.228, 5.328, 0.0], [-9.228, 5.328, 0.0], [0.0, 0.0, 46.816]], "sites_fractional": [["Si", 0.0017, 0.5007, 0.5851], ["Si", 0.1692, 0.8296, 0.585], ["Si", 0.9998, 0.0015, 0.5854], ["Si", 0.1689, 0.3298, 0.5862], ["Si", 0.3357, 0.667, 0.584], ["Si", 0.3296, 0.1629, 0.5852], ["Si", 0.5035, 0.5024, 0.5862], ["Si", 0.6692, 0.834, 0.585], ["Si", 0.5049, 0.0038, 0.5854], ["Si", 0.6695, 0.3326, 0.5857], ["Si", 0.8327, 0.6676, 0.586], ["Si", 0.8323, 0.1664, 0.5854], ["C", 0.1679, 0.6644, 0.5709], ["C", 0.3347, 0.9992, 0.572], ["C", 0.1663, 0.1651, 0.5714], ["C", 0.3349, 0.4988, 0.5727], ["C", 0.5023, 0.8345, 0.5723], ["C", 0.5001, 0.3323, 0.5736], ["C", 0.6678, 0.6673, 0.5716], ["C", 0.834, 0.0009, 0.5718], ["C", 0.6691, 0.1683, 0.5713], ["C", 0.8348, 0.5016, 0.5727], ["C", 0.0016, 0.8337, 0.5733], ["C", 0.0017, 0.333, 0.5731], ["Si", 0.1667, 0.6661, 0.5312], ["Si", 0.3335, 0.9999, 0.5317], ["Si", 0.1663, 0.1662, 0.5315], ["Si", 0.3335, 0.4994, 0.5319], ["Si", 0.5005, 0.8337, 0.5317], ["Si", 0.4999, 0.333, 0.5322], ["Si", 0.6667, 0.6667, 0.5316], ["Si", 0.8334, 0.0002, 0.5316], ["Si", 0.6671, 0.1669, 0.5315], ["Si", 0.8335, 0.5003, 0.5319], ["Si", 0.0002, 0.8335, 0.5321], ["Si", 0.0003, 0.3331, 0.532], ["C", 0.1667, 0.5, 0.5183], ["C", 0.3333, 0.8333, 0.5183], ["C", 0.1667, 1.0, 0.5183], ["C", 0.3333, 0.3333, 0.5183], ["C", 0.5, 0.6667, 0.5183], ["C", 0.5, 0.1667, 0.5183], ["C", 0.6667, 0.5, 0.5183], ["C", 0.8333, 0.8333, 0.5183], ["C", 0.6667, 1.0, 0.5183], ["C", 0.8333, 0.3333, 0.5183], ["C", 0.0, 0.6667, 0.5183], ["C", 0.0, 0.1667, 0.5183], ["Si", 0.1667, 0.5, 0.4778], ["Si", 0.3333, 0.8333, 0.4778], ["Si", 0.1667, 1.0, 0.4778], ["Si", 0.3333, 0.3333, 0.4778], ["Si", 0.5, 0.6667, 0.4778], ["Si", 0.5, 0.1667, 0.4778], ["Si", 0.6667, 0.5, 0.4778], ["Si", 0.8333, 0.8333, 0.4778], ["Si", 0.6667, 1.0, 0.4778], ["Si", 0.8333, 0.3333, 0.4778], ["Si", 0.0, 0.6667, 0.4778], ["Si", 0.0, 0.1667, 0.4778], ["C", 0.1667, 0.6667, 0.4643], ["C", 0.3333, 0.0, 0.4643], ["C", 0.1667, 0.1667, 0.4643], ["C", 0.3333, 0.5, 0.4643], ["C", 0.5, 0.8333, 0.4643], ["C", 0.5, 0.3333, 0.4643], ["C", 0.6667, 0.6667, 0.4643], ["C", 0.8333, 0.0, 0.4643], ["C", 0.6667, 0.1667, 0.4643], ["C", 0.8333, 0.5, 0.4643], ["C", 0.0, 0.8333, 0.4643], ["C", 0.0, 0.3333, 0.4643], ["Si", 0.1667, 0.6667, 0.424], ["Si", 0.3333, 0.0, 0.424], ["Si", 0.1667, 0.1667, 0.424], ["Si", 0.3333, 0.5, 0.424], ["Si", 0.5, 0.8333, 0.424], ["Si", 0.5, 0.3333, 0.424], ["Si", 0.6667, 0.6667, 0.424], ["Si", 0.8333, 0.0, 0.424], ["Si", 0.6667, 0.1667, 0.424], ["Si", 0.8333, 0.5, 0.424], ["Si", 0.0, 0.8333, 0.424], ["Si", 0.0, 0.3333, 0.424], ["C", 1.0, 0.5, 0.4107], ["C", 0.1667, 0.8333, 0.4107], ["C", 0.0, 0.0, 0.4107], ["C", 0.1667, 0.3333, 0.4107], ["C", 0.3333, 0.6667, 0.4107], ["C", 0.3333, 0.1667, 0.4107], ["C", 0.5, 0.5, 0.4107], ["C", 0.6667, 0.8333, 0.4107], ["C", 0.5, 1.0, 0.4107], ["C", 0.6667, 0.3333, 0.4107], ["C", 0.8333, 0.6667, 0.4107], ["C", 0.8333, 0.1667, 0.4107], ["Si", 1.0, 0.5, 0.3702], ["Si", 0.1667, 0.8333, 0.3702], ["Si", 0.0, 0.0, 0.3702], ["Si", 0.1667, 0.3333, 0.3702], ["Si", 0.3333, 0.6667, 0.3702], ["Si", 0.3333, 0.1667, 0.3702], ["Si", 0.5, 0.5, 0.3702], ["Si", 0.6667, 0.8333, 0.3702], ["Si", 0.5, 1.0, 0.3702], ["Si", 0.6667, 0.3333, 0.3702], ["Si", 0.8333, 0.6667, 0.3702], ["Si", 0.8333, 0.1667, 0.3702], ["C", 0.1667, 0.6667, 0.3568], ["C", 0.3333, 0.0, 0.3568], ["C", 0.1667, 0.1667, 0.3568], ["C", 0.3333, 0.5, 0.3568], ["C", 0.5, 0.8333, 0.3568], ["C", 0.5, 0.3333, 0.3568], ["C", 0.6667, 0.6667, 0.3568], ["C", 0.8333, 0.0, 0.3568], ["C", 0.6667, 0.1667, 0.3568], ["C", 0.8333, 0.5, 0.3568], ["C", 0.0, 0.8333, 0.3568], ["C", 0.0, 0.3333, 0.3568], ["H", 0.1667, 0.6667, 0.3339], ["H", 0.3333, 0.0, 0.3339], ["H", 0.1667, 0.1667, 0.3339], ["H", 0.3333, 0.5, 0.3339], ["H", 0.5, 0.8333, 0.3339], ["H", 0.5, 0.3333, 0.3339], ["H", 0.6667, 0.6667, 0.3339], ["H", 0.8333, 0.0, 0.3339], ["H", 0.6667, 0.1667, 0.3339], ["H", 0.8333, 0.5, 0.3339], ["H", 0.0, 0.8333, 0.3339], ["H", 0.0, 0.3333, 0.3339], ["Si", 0.9992, 0.5058, 0.0011], ["Si", 0.1637, 0.8331, 0.0013], ["Si", 0.998, 0.0035, 0.0007], ["Si", 0.1624, 0.3334, 0.9993], ["Si", 0.3311, 0.6693, 0.9999], ["Si", 0.3255, 0.1633, 0.9989], ["Si", 0.498, 0.498, 0.998], ["Si", 0.6616, 0.8365, 0.9982], ["Si", 0.4962, 0.0008, 0.0025], ["Si", 0.6694, 0.3335, 0.9991], ["Si", 0.8305, 0.6681, 0.9996], ["Si", 0.8294, 0.1656, 0.9996], ["C", 0.1663, 0.6682, 0.0143], ["C", 0.3291, 0.0009, 0.0138], ["C", 0.164, 0.1689, 0.0133], ["C", 0.3317, 0.5004, 0.0119], ["C", 0.4975, 0.8336, 0.0136], ["C", 0.4982, 0.3315, 0.0117], ["C", 0.6619, 0.6676, 0.0119], ["C", 0.8297, 0.9992, 0.0131], ["C", 0.6651, 0.1671, 0.0139], ["C", 0.8314, 0.502, 0.0135], ["C", 0.9977, 0.8356, 0.0133], ["C", 0.9977, 0.3353, 0.0128], ["Si", 0.1668, 0.6667, 0.0541], ["Si", 0.3324, 0.0005, 0.054], ["Si", 0.1663, 0.1672, 0.0537], ["Si", 0.3331, 0.4999, 0.0531], ["Si", 0.4999, 0.8329, 0.0538], ["Si", 0.4997, 0.3328, 0.0529], ["Si", 0.6654, 0.6668, 0.0529], ["Si", 0.8322, 0.9993, 0.0535], ["Si", 0.6667, 0.167, 0.0539], ["Si", 0.8326, 0.5002, 0.0537], ["Si", 0.9993, 0.8337, 0.0537], ["Si", 0.9996, 0.3335, 0.0534], ["C", 0.1667, 0.5, 0.0671], ["C", 0.3333, 0.8333, 0.0671], ["C", 0.1667, 1.0, 0.0671], ["C", 0.3333, 0.3333, 0.0671], ["C", 0.5, 0.6667, 0.0671], ["C", 0.5, 0.1667, 0.0671], ["C", 0.6667, 0.5, 0.0671], ["C", 0.8333, 0.8333, 0.0671], ["C", 0.6667, 1.0, 0.0671], ["C", 0.8333, 0.3333, 0.0671], ["C", 0.0, 0.6667, 0.0671], ["C", 0.0, 0.1667, 0.0671], ["Si", 0.1667, 0.5, 0.1076], ["Si", 0.3333, 0.8333, 0.1076], ["Si", 0.1667, 1.0, 0.1076], ["Si", 0.3333, 0.3333, 0.1076], ["Si", 0.5, 0.6667, 0.1076], ["Si", 0.5, 0.1667, 0.1076], ["Si", 0.6667, 0.5, 0.1076], ["Si", 0.8333, 0.8333, 0.1076], ["Si", 0.6667, 1.0, 0.1076], ["Si", 0.8333, 0.3333, 0.1076], ["Si", 0.0, 0.6667, 0.1076], ["Si", 0.0, 0.1667, 0.1076], ["C", 0.1667, 0.6667, 0.121], ["C", 0.3333, 0.0, 0.121], ["C", 0.1667, 0.1667, 0.121], ["C", 0.3333, 0.5, 0.121], ["C", 0.5, 0.8333, 0.121], ["C", 0.5, 0.3333, 0.121], ["C", 0.6667, 0.6667, 0.121], ["C", 0.8333, 0.0, 0.121], ["C", 0.6667, 0.1667, 0.121], ["C", 0.8333, 0.5, 0.121], ["C", 0.0, 0.8333, 0.121], ["C", 0.0, 0.3333, 0.121], ["Si", 0.1667, 0.6667, 0.1614], ["Si", 0.3333, 0.0, 0.1614], ["Si", 0.1667, 0.1667, 0.1614], ["Si", 0.3333, 0.5, 0.1614], ["Si", 0.5, 0.8333, 0.1614], ["Si", 0.5, 0.3333, 0.1614], ["Si", 0.6667, 0.6667, 0.1614], ["Si", 0.8333, 0.0, 0.1614], ["Si", 0.6667, 0.1667, 0.1614], ["Si", 0.8333, 0.5, 0.1614], ["Si", 0.0, 0.8333, 0.1614], ["Si", 0.0, 0.3333, 0.1614], ["C", 1.0, 0.5, 0.1747], ["C", 0.1667, 0.8333, 0.1747], ["C", 0.0, 0.0, 0.1747], ["C", 0.1667, 0.3333, 0.1747], ["C", 0.3333, 0.6667, 0.1747], ["C", 0.3333, 0.1667, 0.1747], ["C", 0.5, 0.5, 0.1747], ["C", 0.6667, 0.8333, 0.1747], ["C", 0.5, 1.0, 0.1747], ["C", 0.6667, 0.3333, 0.1747], ["C", 0.8333, 0.6667, 0.1747], ["C", 0.8333, 0.1667, 0.1747], ["Si", 1.0, 0.5, 0.2151], ["Si", 0.1667, 0.8333, 0.2151], ["Si", 0.0, 0.0, 0.2151], ["Si", 0.1667, 0.3333, 0.2151], ["Si", 0.3333, 0.6667, 0.2151], ["Si", 0.3333, 0.1667, 0.2151], ["Si", 0.5, 0.5, 0.2151], ["Si", 0.6667, 0.8333, 0.2151], ["Si", 0.5, 1.0, 0.2151], ["Si", 0.6667, 0.3333, 0.2151], ["Si", 0.8333, 0.6667, 0.2151], ["Si", 0.8333, 0.1667, 0.2151], ["C", 0.1667, 0.6667, 0.2286], ["C", 0.3333, 0.0, 0.2286], ["C", 0.1667, 0.1667, 0.2286], ["C", 0.3333, 0.5, 0.2286], ["C", 0.5, 0.8333, 0.2286], ["C", 0.5, 0.3333, 0.2286], ["C", 0.6667, 0.6667, 0.2286], ["C", 0.8333, 0.0, 0.2286], ["C", 0.6667, 0.1667, 0.2286], ["C", 0.8333, 0.5, 0.2286], ["C", 0.0, 0.8333, 0.2286], ["C", 0.0, 0.3333, 0.2286], ["H", 0.1667, 0.6667, 0.2515], ["H", 0.3333, 0.0, 0.2515], ["H", 0.1667, 0.1667, 0.2515], ["H", 0.3333, 0.5, 0.2515], ["H", 0.5, 0.8333, 0.2515], ["H", 0.5, 0.3333, 0.2515], ["H", 0.6667, 0.6667, 0.2515], ["H", 0.8333, 0.0, 0.2515], ["H", 0.6667, 0.1667, 0.2515], ["H", 0.8333, 0.5, 0.2515], ["H", 0.0, 0.8333, 0.2515], ["H", 0.0, 0.3333, 0.2515], ["Nb", 0.3448, 0.4873, 0.691], ["O", 0.818, 0.6692, 0.6211], ["O", 0.2264, 0.497, 0.7236], ["O", 0.1803, 0.813, 0.6195], ["O", 0.3191, 0.8335, 0.9194], ["Nb", 0.1629, 0.1633, 0.6489], ["O", 0.3297, 0.6736, 0.9645], ["O", 0.1597, 0.8215, 0.9665], ["O", 0.6202, 0.3914, 0.8998], ["Nb", 0.1814, 0.1139, 0.7638], ["O", 0.5754, 0.0901, 0.915], ["O", 0.3797, 0.8983, 0.7288], ["O", 0.0507, 0.429, 0.7776], ["O", 0.8204, 0.8252, 0.8399], ["Nb", 0.8271, 0.8634, 0.7346], ["O", 0.7635, 0.7423, 0.896], ["O", 0.3402, 0.7069, 0.7706], ["O", 0.0566, 0.6323, 0.7306], ["O", 0.5354, 0.6023, 0.8564], ["O", 0.2169, 0.9878, 0.7905], ["O", 0.2286, 0.3038, 0.7675], ["O", 0.7001, 0.5445, 0.6749], ["O", 0.3045, 0.1428, 0.6204], ["Nb", 0.6976, 0.227, 0.6529], ["O", 0.8271, 0.0883, 0.8234], ["O", 0.828, 0.1662, 0.9653], ["O", 0.549, 0.3485, 0.8421], ["O", 0.0147, 0.5123, 0.6207], ["Nb", 0.1633, 0.5666, 0.752], ["Er", 0.9049, 0.3375, 0.9368], ["Nb", 0.4515, 0.4569, 0.8276], ["Nb", 0.5093, 0.9228, 0.9331], ["O", 0.489, 0.9963, 0.9676], ["Nb", 0.5112, 0.4079, 0.7558], ["O", 0.7152, 0.2032, 0.8479], ["Nb", 0.612, 0.0221, 0.8216], ["O", 0.6893, 0.4448, 0.7436], ["O", 0.1743, 0.3108, 0.6208], ["Er", 0.1604, 0.8579, 0.7087], ["O", 0.8424, 0.3282, 0.8916], ["Er", 0.8323, 0.8305, 0.9393], ["O", 0.515, 0.0184, 0.6199], ["Er", 0.8284, 0.523, 0.7081], ["O", 0.0077, 0.6961, 0.9129], ["O", 0.9933, 0.1348, 0.6675], ["Er", 0.5005, 0.301, 0.939], ["O", 0.7027, 0.053, 0.6686], ["Er", 0.1013, 0.2989, 0.8081], ["O", 0.6396, 0.8576, 0.735], ["Nb", 0.6369, 0.7859, 0.8757], ["Nb", 0.8751, 0.1916, 0.8714], ["O", 0.3008, 0.4857, 0.8206], ["O", 0.0237, 0.0659, 0.7955], ["O", 0.1984, 0.0458, 0.7297], ["O", 0.0443, 0.9823, 0.9116], ["Er", 0.9601, 0.7796, 0.8748], ["Nb", 0.2839, 0.0621, 0.8267], ["O", 0.6801, 0.3326, 0.9641], ["Nb", 0.116, 0.1527, 0.9319], ["O", 0.7835, 0.9928, 0.8813], ["O", 0.8205, 0.1573, 0.6207], ["Er", 0.3237, 0.5077, 0.9363], ["Nb", 0.1789, 0.6307, 0.6436], ["O", 0.4109, 0.2169, 0.7639], ["O", 0.99, 0.2063, 0.9133], ["O", 0.1587, 0.3298, 0.9634], ["O", 0.2849, 0.2426, 0.8259], ["O", 0.3089, 0.1563, 0.9639], ["O", 0.551, 0.0357, 0.7812], ["O", 0.2238, 0.7786, 0.6715], ["O", 0.1383, 0.5211, 0.9213], ["O", 0.1474, 0.9372, 0.8507], ["O", 0.8252, 0.3668, 0.6777], ["O", 0.2965, 0.2978, 0.9174], ["O", 0.8457, 0.5587, 0.858], ["O", 0.9976, 0.0154, 0.965], ["O", 0.446, 0.0437, 0.8322], ["O", 0.5217, 0.5203, 0.6211], ["O", 0.8306, 0.6766, 0.9651], ["O", 0.9626, 0.045, 0.7408], ["O", 0.1771, 0.0177, 0.6698], ["Nb", 0.8298, 0.916, 0.8063], ["O", 0.1942, 0.5077, 0.6692], ["O", 0.8257, 0.8016, 0.7719], ["Nb", 0.1383, 0.6885, 0.9367], ["O", 0.5255, 0.1695, 0.6695], ["O", 0.0456, 0.2849, 0.8536], ["O", 0.7821, 0.8341, 0.6694], ["O", 0.6825, 0.8381, 0.6204], ["Er", 0.3427, 0.9911, 0.6469], ["Nb", 0.8168, 0.0005, 0.6486], ["O", 0.4881, 0.4833, 0.9624], ["O", 0.9131, 0.7677, 0.715], ["O", 0.0058, 0.5229, 0.9659], ["Nb", 0.4942, 0.882, 0.7552], ["O", 0.4556, 0.4734, 0.7236], ["O", 0.6835, 0.3308, 0.6205], ["O", 0.9937, 0.0143, 0.6208], ["O", 0.6581, 0.8473, 0.9624], ["O", 0.3325, 0.6676, 0.6197], ["O", 0.4945, 0.6323, 0.6723], ["Nb", 0.6711, 0.6479, 0.648], ["O", 0.543, 0.5095, 0.7915], ["Nb", 0.7033, 0.3782, 0.8673], ["O", 0.5276, 0.7681, 0.9079], ["O", 0.5565, 0.8743, 0.8472], ["O", 0.302, 0.3158, 0.6736], ["O", 0.6425, 0.8758, 0.7955]]}, "definitions": "The barrier for holes is the channel's valence edge less the insulator's, and that for electrons is the insulator's conduction edge less the channel's. By our own rule, the glass's valence edge passes over one filled level for every 20 anions, which in oxides usually puts it 0.2 to 0.7 eV under the highest, and with nitrogen can put it further. Its conduction edge passes over up to as many empty levels that are spread over fewer than ten atoms.", "run_times": ["r²SCAN and HSE06 on the channel's crystal in our DFT code (8 atoms): 8 s on 16 vCPUs (Intel Xeon).", "melt, quench and vibrations of the glass with PET-MAD, 6 runs (96 atoms): 1,705 to 2,179 s each on 4 vCPUs (AMD EPYC).", "r²SCAN relaxation of the glass in our DFT code, 6 runs (96 atoms): 264 to 790 s each on 16 vCPUs (AMD EPYC).", "levels of the glass in our DFT code, once with HSE06 and twice with dielectric-dependent PBE0, 6 runs (96 atoms): 231 to 431 s each on 16 vCPUs (AMD EPYC).", "melt and quench of the insulator on the channel with PET-MAD, 10 runs (276 atoms): 1,157 to 3,729 s each on 16 vCPUs (AMD EPYC).", "r²SCAN relaxation of the stack in our DFT code, 10 runs (372 atoms): 240 to 647 s each on 16 vCPUs (AMD EPYC, Intel Xeon)."]}